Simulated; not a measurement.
{"formula": "Nb9O21(PO4)", "space_group": "I-4", "property": "refractive index and optical absorption", "method": {"name": "r²SCAN by independent particles, moved to HSE06's gap, without excitons, local fields, phonons or spin–orbit coupling", "program": "dft", "known_error": "In our tests on 54 crystals with direct gaps over 1.2 eV, it missed the refractive index measured below the gap by 3% on average, while Abbe numbers were about a quarter too high, and absorption near the edge was often only half the measured."}, "notes": ["The onsets share the error of HSE06's gap. In our tests on 25 oxides of early transition metals to which it gave 2 to 4 eV, HSE06 missed the measured gap, mostly an edge of absorption, by 0.4 eV on average, and was usually too wide.", "Coordinates of k are in the reciprocal axes of the conventional cell.", "The remaining notes are on the crystal's structure and ground state.", "The gap in r²SCAN is typically 20 to 30% too narrow, by our tests."], "values": {"refractive_index_at_long_wavelengths": 2.15, "electronic_permittivity": 4.64, "refractive_index_at_589_nm": 2.23, "refractive_index_at_589_nm_by_polarisation": {"across c": 2.23, "along c": 2.22}, "birefringence_at_long_wavelengths": 0.02, "birefringence_at_589_nm": 0.019, "abbe_number": 21, "onset_of_direct_absorption_at_1_per_μm_eV": 4.26, "onset_above_band_gap_eV": 0.57, "onset_of_direct_absorption_at_10_per_μm_eV": 4.62, "direct_absorption_at_589_nm_per_μm": 0, "efficiency_of_an_ideal_solar_cell_0.5_μm_thick_by_direct_absorption_percent": 0.0}, "structure": {"cell": {"a": 15.671, "c": 3.823}, "sites": [["Nb", "2a", 0, 0, 0], ["Nb", "8g", 0.1093, 0.2181, -0.0068], ["Nb", "8g", 0.1131, 0.6709, -0.0036], ["P", "2c", 0, 0.5, 0.25], ["O", "2b", 0, 0, 0.5], ["O", "8g", 0.0106, 0.7198, -0.0097], ["O", "8g", 0.0508, 0.4352, 0.469], ["O", "8g", 0.053, 0.116, -0.0023], ["O", "8g", 0.1128, 0.252, 0.4912], ["O", "8g", 0.1554, 0.3553, -0.0095], ["O", "8g", 0.1753, 0.7799, 0.0175]], "relaxed_in": "r²SCAN", "starting_structure": "a measured one from the Crystallography Open Database"}, "ground_state": {"method": "r²SCAN", "program": "dft", "energy_above_hull_meV_per_atom": 0, "magnetic_order": "none"}, "notes_on_the_results": {"notes": ["Every transition is moved up by 1.01 eV, which makes the least direct gap 3.88 eV, as in HSE06. The band gap in HSE06 is 3.69 eV, and without phonons nothing is absorbed between the two.", "The transition across r²SCAN's least direct gap, at a point near k = (1, 0, 0.42), is weak: its Kane energy 2|p|²/m is 0.04 eV, as a mean over polarisations (0.06 across c and 0.00 along c). That is summed over the 2 transitions within about 0.03 eV of the lowest. The first transition at that point whose mean Kane energy is 1 eV or more lies 1.51 eV higher.", "Direct absorption that is under 1 per μm, but can still matter in a thick piece, begins at the least direct gap of 3.88 eV.", "Some polarisation reaches 1 per μm at 4.21 eV, and at 4.30 eV all of them do, a spread of 0.09 eV. By axis, it is first reached at 4.21 eV across c and 4.30 eV along c.", "Up to 11 eV, the mean ε₂, smoothed, has peaks of 6.5 at 5.3 eV, 7.8 at 6.3 eV and 4.9 at 9.9 eV."]}, "run_times": {"this_property": ["HSE06 single point with band energies (35 atoms, 24 k-points, bands at 4 k-points): 96 s on 16 vCPUs (AMD EPYC).", "r²SCAN single point with independent-particle optics, 2 runs (35 atoms, 40 k-points): 83 s (1 k-point for the optics, 99 empty bands) and 23 min (147 empty bands) on 4 vCPUs (AMD EPYC).", "Together these used 2.0 vCPU-hours."]}}